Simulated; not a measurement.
{"formula": "La4NiCo3O12", "space_group": "P-1", "property": "band gap", "method": {"name": "HSE06, without phonons or spin–orbit coupling", "program": "dft", "known_error": "In our tests on 44 magnetic insulators of 3d metals, HSE06 missed the measured gap, mostly an edge of absorption, by 0.7 eV on average, and was usually too wide."}, "notes": ["Whether the gap is direct is left open, since the calculated cell is nearly 2 copies of a smaller one, whose bands it folds together.", "The remaining notes are on the crystal's structure and ground state.", "r²SCAN+U can choose the wrong magnetic order, or give one to a crystal that really has none."], "values": {"band_gap_eV": 1.64, "gap_type": null, "least_direct_gap_eV": null, "sizes_of_the_largest_moments_within_atomic_spheres_μB": {"Co": 3.01, "Ni": 1.62, "O": 0.15}}, "structure": {"cell": {"a": 5.421, "b": 5.471, "c": 7.757, "alpha": 89.96, "beta": 90.13, "gamma": 90.68}, "sites": [["La", "2i", 0.0172, 0.5003, 0.249], ["La", "2i", 0.4788, 0.9928, 0.7513], ["Ni", "1a", 0, 0, 0], ["Co", "1b", 0, 0, 0.5], ["Co", "1e", 0.5, 0.5, 0], ["Co", "1h", 0.5, 0.5, 0.5], ["O", "2i", 0.0058, 0.0637, 0.744], ["O", "2i", 0.2215, 0.7318, 0.5363], ["O", "2i", 0.2376, 0.7204, 0.9659], ["O", "2i", 0.2765, 0.2294, 0.4677], ["O", "2i", 0.277, 0.2402, 0.0364], ["O", "2i", 0.4946, 0.5662, 0.2435]], "relaxed_in": "r²SCAN+U (U = 2.4 eV on Ni and 2.3 eV on Co)", "starting_structure": "a guess, made by putting other elements into another crystal's structure, and relaxing or resizing it with learned potentials"}, "ground_state": {"method": "r²SCAN+U", "program": "dft", "energy_above_hull_meV_per_atom": 2, "band_gap_eV": 0.9, "magnetic_order": "ferromagnetic", "kind_of_order_is_decided_in_this_method": false}, "run_times": {"this_property": ["HSE06 single point with band energies (20 atoms, 32 k-points, bands at 2 k-points, spin-polarised): 2.0 min on 16 vCPUs (AMD EPYC)."]}}